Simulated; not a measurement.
{"formula": "ZrO2", "space_group": "P4_2/mnm", "property": "orbital make-up of the electronic states", "method": {"name": "r²SCAN, with Löwdin's projections of the states", "program": "our DFT code", "known_error": "In our tests on 61 crystals, our DFT code and VASP agreed within 0.05 eV on a centre and 1 point on a share nine times in ten, but another choice of orbitals often changes a share by 10 to 60% of itself, and typically moves a centre by 0.1 eV, or by 0.3 for an early metal's d and 0.7 for a metal's p."}, "notes": ["Our DFT code projects the states on free atoms' orbitals, made orthogonal by Löwdin's method, and our own script averages over energy, so counts and shares are approximate.", "A shell's centre is the mean energy of the middle 80% of its filled states, over all its element's atoms, and its marks are the means around their 10% and 90% points. Its count includes its share of the bonds, so a formally empty shell has one too.", "What a shell has below the lowest energy that is counted, as in the 2s bands of N, O and F, is left out, so its count can be short.", "Energies are from the valence-band top, and states are counted down to −12 eV. A shell may have gaps between its marks, so its centre is a mean and needn't be a level. Weight in a distant band can pull a mark far out, and the centre too.", "The shares of the highest filled and the lowest empty state are means over any states that are degenerate with them. Those within 0.3 eV can differ, since a flatter band nearby can outweigh that state.", "The rest of the states lies in shells that aren't named, such as most elements' outer s, or in no orbital, as between the atoms. Most metals' empty p shells aren't projected on, so their neighbours' counts and shares take in part of that weight.", "The remaining notes are on the crystal's structure and ground state.", "The gap in r²SCAN is typically 20 to 30% too narrow, by our tests."], "values": {"filled_shells": {"Zr 4d": {"electrons_per_atom": 1.7, "centre_eV": -3.24, "lower_mark_eV": -4.3, "upper_mark_eV": -1.5}, "O 2p": {"electrons_per_atom": 4.9, "centre_eV": -2.22, "lower_mark_eV": -3.9, "upper_mark_eV": -0.8}}, "shares_within_0.3_eV_of_the_valence_band_top_percent": {"O 2p": 99, "Zr 4d": 1, "the rest": 1}, "shares_within_0.3_eV_of_the_conduction_band_bottom_percent": {"Zr 4d": 91, "O 2p": 6, "the rest": 4}, "shares_of_the_highest_filled_state_percent": {"O 2p": 99}, "shares_of_the_lowest_empty_state_percent": {"Zr 4d": 88, "O 2p": 2, "the rest": 10}}, "structure": {"cell": {"a": 4.868, "c": 3.257}, "sites": [["Zr", "2a", 0, 0, 0], ["O", "4f", 0.3057, 0.3057, 0]], "relaxed_in": "r²SCAN", "starting_structure": "a calculated one from the Open Quantum Materials Database"}, "ground_state": {"method": "r²SCAN", "program": "our DFT code", "energy_above_hull_meV_per_atom": 62, "magnetic_order": "none"}, "notes_on_the_results": {"notes": ["The remaining notes are on the crystal's structure and ground state.", "The crystal lies 62 meV per atom above another structure of this formula, a measured one (COD 2300296) in space group P2_1/c."]}, "run_times": {"this_property": ["Our DFT code, r²SCAN single point with density of states (6 atoms, 200 k-points, 2,448-point k-mesh for the density of states): 8 s on 4 vCPUs (AMD EPYC)."]}}